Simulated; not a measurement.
{"material": "amorphous SiO₂/largely crystalline HfO₂ with an oxide layer of 50% Ga and 50% Gd", "family": "dipole layers between amorphous silica and largely crystalline hafnia", "design": {"dopant": "Ga", "codopant": "Gd", "share": 50}, "added_cations_1e14_per_cm2": {"Ga": 3.63, "Gd": 3.63}, "method": "Learned potentials made this structure. NEP89 quenched the two films, and PET-MAD relaxed them, and then, with every mass set to 25 u, melted the middle of the stack at 5000 K, held it at 3200 K for 4.5 ps, cooled it to 1400 K in 9 ps and then to 100 K, and relaxed it. r²SCAN in VASP at 420 eV (PAW, Γ point, dipole correction) then relaxed it for up to 12 steps, towards 0.12 eV/Å. Atoms tagged 0 stayed where the potentials put them, and those tagged 2 moved as one body. A threshold shift is the vacuum step of a blank, which is the same stack with a layer of HfO₂, less this stack's. The learned potential is poor for open 4f shells, so it melted Y in place of Gd, and only the DFT relaxation tells the two apart. There Gd is trivalent, with its 4f electrons held in the core, so their levels are left out of the gap. Our DFT code has no PAW file of Eu, Gd or Yb with 4f in the core, so VASP calculated these cells. The undoped ones are our DFT code's.", "check_against_measurements": "This method missed its check: for six elements, differences between mean shifts were 0.32 V off, where 0.25 was allowed and predicting no change gives 0.44. That supports a large change's direction, and not its size. The other quantities are unchecked. No measured shift was compared for Ga. Measured with Gd alone, in other stacks: about −0.35 V from a cap of unknown dose, though +0.11 V without the gate's silicon overlayer (Caraveo-Frescas et al., Applied Physics Letters, 2012).", "limits": "There is no silicon channel, gate metal or fixed charge, and the layer was put at the interface by hand. The potentials have no explicit long-range electrostatics. PET-MAD's energies favour large dipoles more than r²SCAN's do, so it probably exaggerates differences between layers. The slab's free faces can set its gap. The melt's height is fixed by an assumed volume for each oxide, which the added thickness mostly repeats.", "note": "This is one small glass. Its step scatters from glass to glass by 0.6 to 1.2 V, depending on the layer, so only the mean of many is a prediction. A state's shares are of its weight inside VASP's PAW spheres, and another division would give other shares.", "zero_of_the_shifts": "The blank only adds HfO₂ to HfO₂, which should shift nothing, yet its vacuum step lies 0.26 ± 0.05 V from that of the stack with no layer, for an unknown cause. So the zero of these shifts is unsure by about that much, and those from the blank were mostly more negative than the measured ones. This layer's mean shift is negative from the blank and positive from the stack with no layer, so the calculation doesn't show which way it moves a threshold.", "threshold_shift_of_all_cells_V": {"mean": -0.247, "standard_error": 0.072, "cells": 127, "mean_from_the_stack_with_no_layer": 0.017}, "r2SCAN": {"vacuum_step_hafnia_less_silica_eV": -0.51, "slab_gap_eV": 3.902, "highest_filled_state_shares": {"O": 0.95, "Si": 0.0, "Hf": 0.04, "Ga": 0.0, "Gd": 0.01}, "lowest_empty_state_shares": {"O": 0.28, "Si": 0.0, "Hf": 0.34, "Ga": 0.24, "Gd": 0.13}, "threshold_shift_V": -0.756, "largest_force_left_eV_per_angstrom": 0.219, "dopants": {"Ga": {"effective_coordination_number": 4.26, "oxygen_bond_angstrom": 1.898, "share_of_its_oxygens_on_Si": 0.12, "share_of_its_oxygens_on_Hf": 0.75}, "Gd": {"effective_coordination_number": 4.91, "oxygen_bond_angstrom": 2.299, "share_of_its_oxygens_on_Si": 0.67, "share_of_its_oxygens_on_Hf": 0.28}}, "Si_O_Si_bridges": 42, "oxygens_on_one_Si": 12, "O_O_bonds": 0}, "structure_from_the_learned_potentials": {"cell_angstrom": [10.5, 10.5, 29.0], "elements": "O O Si O O O O O O Si Si O Si Si Si O O O Si O O O Si O O O Si Si O O Si O O O Si O Si O O Si O O O O O Si O Si O Si Si O O Si Si Si O O O O O Si O O O O Si Si O O O O Hf O O Hf Hf O O Hf O O O Hf O O O O O O O O O Hf O O O Hf Hf O O Hf O Hf O O Hf O Hf O Hf O O O Hf O Hf Hf O O O O O Hf Hf O Hf Hf Hf Hf O O O O O O Hf O O O O Hf O O O Ga Ga O Gd O Gd O O Gd O O O O O Ga O Ga Gd O", "tags": "01111011100000101111101111100001011011100010001001100011011011101101010121122121111122211211222211222111122221212111122222112112111111221122222211111111111111111111", "positions_angstrom": [[4.499, 5.243, 8.152], [1.782, 3.088, 10.195], [4.812, 3.901, 11.958], [6.626, 7.487, 12.698], [0.254, 10.098, 14.05], [5.368, 9.921, 7.982], [8.204, 5.091, 13.627], [9.177, 0.194, 9.748], [0.252, 5.968, 10.01], [0.792, 3.009, 8.802], [7.914, 2.068, 6.528], [8.447, 5.785, 8.661], [2.76, 0.124, 5.788], [0.438, 2.083, 6.018], [9.315, 6.598, 9.711], [2.792, 8.955, 5.374], [3.364, 3.388, 12.545], [9.549, 8.146, 9.308], [1.703, 6.378, 10.63], [8.369, 6.585, 11.07], [1.764, 10.251, 11.801], [0.823, 3.657, 5.633], [2.734, 9.078, 11.22], [5.897, 1.007, 9.983], [7.359, 8.854, 10.483], [7.906, 2.048, 11.15], [1.868, 3.642, 11.782], [3.788, 9.513, 8.175], [1.086, 4.467, 8.084], [6.609, 2.054, 5.523], [2.963, 7.455, 6.205], [5.729, 6.762, 10.158], [4.731, 3.863, 5.898], [5.468, 5.163, 12.78], [4.531, 5.77, 9.654], [4.02, 1.155, 5.369], [2.008, 6.181, 15.278], [9.705, 9.1, 11.829], [3.837, 8.564, 12.248], [8.201, 5.135, 7.204], [9.337, 1.757, 5.775], [6.716, 5.608, 6.635], [10.168, 1.169, 11.897], [8.079, 3.522, 7.232], [2.84, 0.066, 7.407], [6.01, 0.874, 8.398], [5.708, 2.62, 12.098], [5.057, 2.26, 6.056], [9.622, 5.495, 6.434], [9.323, 1.587, 10.593], [6.472, 1.358, 11.463], [3.342, 8.028, 7.682], [1.396, 0.926, 5.328], [5.08, 5.308, 6.623], [0.278, 10.286, 12.474], [6.645, 5.096, 13.99], [7.493, 1.018, 7.719], [0.824, 3.188, 12.886], [10.491, 5.034, 18.065], [1.676, 6.366, 6.222], [3.056, 6.385, 9.784], [6.865, 7.436, 11.137], [9.888, 2.744, 9.61], [4.261, 6.503, 5.824], [3.362, 9.509, 9.766], [0.551, 5.752, 14.521], [0.707, 5.04, 6.571], [8.938, 9.234, 10.352], [0.707, 1.94, 7.6], [1.869, 5.281, 11.785], [5.08, 1.998, 7.668], [6.38, 0.156, 12.501], [9.044, 4.732, 22.134], [5.611, 10.19, 20.026], [10.167, 7.899, 17.808], [3.793, 2.145, 23.239], [7.293, 2.146, 23.241], [4.467, 1.33, 14.549], [5.542, 6.094, 23.614], [0.128, 6.498, 19.456], [2.104, 10.314, 20.043], [8.797, 7.497, 19.875], [1.913, 5.083, 19.878], [7.089, 2.469, 15.934], [0.289, 8.869, 21.858], [9.046, 3.29, 23.663], [3.792, 8.868, 21.854], [5.517, 7.492, 19.764], [6.98, 7.605, 17.607], [3.797, 6.146, 21.655], [8.93, 4.965, 20.001], [8.839, 7.966, 15.094], [7.287, 8.867, 21.856], [9.037, 9.981, 22.141], [7.291, 6.148, 21.655], [9.038, 0.846, 23.613], [3.836, 4.747, 18.222], [1.823, 4.027, 17.949], [5.54, 9.984, 22.144], [7.297, 3.618, 21.847], [2.042, 3.288, 23.657], [0.463, 1.082, 19.313], [5.043, 2.895, 16.688], [5.579, 3.753, 18.448], [3.344, 5.496, 14.592], [0.293, 6.149, 21.654], [5.545, 4.734, 22.132], [5.542, 0.849, 23.62], [0.29, 7.391, 23.244], [9.238, 10.234, 19.884], [3.791, 7.392, 23.244], [0.259, 2.549, 17.889], [9.037, 8.536, 23.668], [5.56, 5.02, 20.062], [9.027, 3.648, 18.314], [3.924, 10.315, 18.06], [7.205, 6.299, 19.518], [0.291, 2.145, 23.237], [2.041, 6.092, 23.61], [3.795, 3.616, 21.845], [2.041, 0.846, 23.61], [0.289, 0.897, 21.654], [7.386, 10.02, 18.15], [7.396, 1.007, 19.55], [7.288, 7.392, 23.245], [9.107, 2.18, 19.725], [3.945, 3.12, 15.003], [2.041, 9.98, 22.138], [5.496, 8.929, 18.37], [3.632, 6.372, 19.481], [7.314, 0.769, 15.175], [0.949, 10.213, 17.748], [2.349, 2.306, 19.191], [7.289, 2.324, 17.962], [3.799, 0.897, 21.656], [2.041, 8.535, 23.666], [3.826, 1.053, 19.611], [3.755, 7.842, 18.006], [7.288, 0.898, 21.657], [0.293, 3.618, 21.843], [5.538, 8.539, 23.672], [2.045, 4.732, 22.132], [9.041, 6.094, 23.612], [5.544, 3.292, 23.658], [6.251, 6.26, 15.054], [7.125, 7.779, 15.74], [5.854, 0.1, 14.263], [8.857, 3.364, 16.095], [0.334, 8.938, 15.878], [1.57, 7.887, 11.132], [9.327, 6.87, 13.321], [5.708, 8.915, 15.127], [1.864, 7.596, 19.569], [0.186, 3.609, 14.847], [4.62, 4.383, 10.461], [2.082, 7.807, 15.13], [5.5, 2.209, 19.702], [6.131, 3.678, 14.604], [7.226, 4.862, 18.039], [8.825, 8.868, 18.62], [1.928, 5.736, 16.813], [2.331, 9.111, 18.503], [4.55, 7.385, 13.854], [2.149, 3.186, 15.907]]}, "structure_after_r2SCAN": {"cell_angstrom": [10.5, 10.5, 29.0], "elements": "O O Si O O O O O O Si Si O Si Si Si O O O Si O O O Si O O O Si Si O O Si O O O Si O Si O O Si O O O O O Si O Si O Si Si O O Si Si Si O O O O O Si O O O O Si Si O O O O Hf O O Hf Hf O O Hf O O O Hf O O O O O O O O O Hf O O O Hf Hf O O Hf O Hf O O Hf O Hf O Hf O O O Hf O Hf Hf O O O O O Hf Hf O Hf Hf Hf Hf O O O O O O Hf O O O O Hf O O O Ga Ga O Gd O Gd O O Gd O O O O O Ga O Ga Gd O", "tags": "01111011100000101111101111100001011011100010001001100011011011101101010121122121111122211211222211222111122221212111122222112112111111221122222211111111111111111111", "positions_angstrom": [[4.499, 5.243, 8.152], [1.77, 3.07, 10.188], [4.759, 4.023, 11.952], [6.703, 7.641, 12.648], [0.139, 9.918, 13.898], [5.368, 9.921, 7.982], [8.094, 5.228, 13.629], [9.169, 0.285, 9.652], [0.218, 6.067, 10.0], [0.792, 3.009, 8.802], [7.914, 2.068, 6.528], [8.447, 5.785, 8.661], [2.76, 0.124, 5.788], [0.438, 2.083, 6.018], [9.284, 6.672, 9.661], [2.792, 8.955, 5.374], [3.329, 3.429, 12.54], [9.488, 8.202, 9.162], [1.676, 6.439, 10.612], [8.292, 6.702, 10.972], [1.752, 10.304, 11.748], [0.823, 3.657, 5.633], [2.735, 9.129, 11.203], [5.886, 1.07, 9.967], [7.3, 8.958, 10.348], [7.901, 2.052, 11.173], [1.837, 3.674, 11.754], [3.788, 9.513, 8.175], [1.086, 4.467, 8.084], [6.609, 2.054, 5.523], [2.963, 7.455, 6.205], [5.646, 6.863, 10.129], [4.731, 3.863, 5.898], [5.37, 5.349, 12.714], [4.46, 5.852, 9.625], [4.02, 1.155, 5.369], [1.837, 6.264, 15.139], [9.661, 9.146, 11.65], [3.876, 8.664, 12.201], [8.201, 5.135, 7.204], [9.337, 1.757, 5.775], [6.716, 5.608, 6.635], [10.175, 1.196, 11.84], [8.079, 3.522, 7.232], [2.84, 0.066, 7.407], [6.01, 0.874, 8.398], [5.728, 2.792, 12.001], [5.057, 2.26, 6.056], [9.622, 5.495, 6.434], [9.306, 1.639, 10.56], [6.42, 1.452, 11.451], [3.342, 8.028, 7.682], [1.396, 0.926, 5.328], [5.08, 5.308, 6.623], [0.242, 10.275, 12.358], [6.515, 5.23, 13.958], [7.493, 1.018, 7.719], [0.758, 3.284, 12.848], [10.155, 5.191, 17.942], [1.676, 6.366, 6.222], [2.985, 6.476, 9.698], [6.8, 7.562, 11.062], [9.865, 2.811, 9.593], [4.261, 6.503, 5.824], [3.346, 9.534, 9.746], [0.369, 6.017, 14.342], [0.707, 5.04, 6.571], [8.884, 9.311, 10.187], [0.707, 1.94, 7.6], [1.896, 5.305, 11.712], [5.08, 1.998, 7.668], [6.217, 0.262, 12.478], [8.676, 4.934, 21.973], [5.233, 10.39, 19.88], [9.82, 8.024, 17.741], [3.425, 2.348, 23.079], [6.925, 2.348, 23.081], [4.211, 1.458, 14.478], [5.174, 6.297, 23.454], [-0.224, 6.672, 19.332], [1.737, 10.52, 19.911], [8.45, 7.678, 19.788], [1.562, 5.269, 19.739], [6.756, 2.609, 15.852], [-0.079, 9.071, 21.697], [8.678, 3.492, 23.503], [3.424, 9.07, 21.694], [5.165, 7.678, 19.622], [6.714, 7.8, 17.568], [3.429, 6.348, 21.495], [8.577, 5.154, 19.853], [8.617, 8.169, 15.095], [6.919, 9.069, 21.696], [8.669, 10.183, 21.98], [6.923, 6.35, 21.495], [8.67, 1.048, 23.453], [3.47, 4.919, 18.09], [1.466, 4.189, 17.827], [5.172, 10.187, 21.983], [6.929, 3.82, 21.687], [1.674, 3.49, 23.497], [0.086, 1.25, 19.172], [4.729, 3.104, 16.56], [5.233, 3.957, 18.315], [3.141, 5.44, 14.548], [-0.075, 6.351, 21.494], [5.177, 4.936, 21.972], [5.173, 1.052, 23.46], [-0.078, 7.594, 23.083], [8.879, 10.422, 19.727], [3.423, 7.594, 23.083], [-0.103, 2.709, 17.774], [8.669, 8.738, 23.508], [5.194, 5.223, 19.909], [8.68, 3.826, 18.192], [3.578, 10.5, 17.937], [6.862, 6.489, 19.389], [-0.077, 2.347, 23.077], [1.672, 6.295, 23.45], [3.427, 3.819, 21.685], [1.673, 1.048, 23.45], [-0.079, 1.1, 21.494], [7.002, 10.221, 18.031], [7.028, 1.202, 19.413], [6.919, 7.594, 23.084], [8.742, 2.354, 19.59], [3.592, 3.247, 14.918], [1.672, 10.182, 21.978], [5.142, 9.117, 18.257], [3.287, 6.539, 19.342], [7.057, 0.904, 15.139], [0.613, 10.355, 17.616], [1.984, 2.487, 19.051], [6.929, 2.526, 17.87], [3.431, 1.1, 21.496], [1.673, 8.737, 23.506], [3.468, 1.259, 19.472], [3.413, 8.013, 17.883], [6.92, 1.1, 21.497], [-0.075, 3.82, 21.683], [5.17, 8.741, 23.512], [1.677, 4.934, 21.972], [8.673, 6.297, 23.452], [5.176, 3.494, 23.498], [6.105, 6.405, 15.006], [6.912, 7.96, 15.713], [5.602, 0.235, 14.212], [8.496, 3.534, 16.015], [0.212, 8.92, 15.84], [1.583, 7.927, 11.176], [9.056, 7.194, 13.228], [5.46, 9.054, 15.124], [1.521, 7.76, 19.445], [-0.208, 3.886, 14.689], [4.487, 4.49, 10.466], [2.145, 7.859, 14.945], [5.122, 2.405, 19.546], [5.901, 3.82, 14.496], [6.88, 5.052, 17.916], [8.444, 9.025, 18.494], [1.564, 5.924, 16.674], [2.011, 9.301, 18.427], [4.302, 7.489, 13.92], [1.804, 3.346, 15.824]]}, "run_times": ["melt and quench of 2 cells with the learned potential PET-MAD, 64 runs (164 atoms): 2,057 to 6,006 s each on 4 vCPUs (AMD EPYC, Intel Xeon).", "r²SCAN relaxation in VASP, 128 runs (164 atoms): 803 to 10,857 s each on 16 vCPUs (AMD EPYC, Intel Xeon).", "HSE06 single point in VASP, 4 runs (164 atoms): 1,574 to 2,315 s each on 16 vCPUs (AMD EPYC, Intel Xeon)."]}